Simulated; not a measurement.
{"formula": "La2MgGa3Al4", "space_group": "P-4m2", "property": "optical response and colour of a metal", "method": {"name": "r²SCAN", "program": "dft", "known_error": "In our tests on 21 metals, its reflectance near 633 nm missed the measured one by 4 percentage points in the median, but by 19 to 28 in copper, TiN and AuAl₂, and in an earlier test by 38 in VN."}, "notes": ["The spectrum is that of independent particles, without local fields or spin–orbit coupling. The free electrons' damping isn't calculated, but taken as 0.1 eV. The transitions between bands are smeared by 0.1 eV, and their lifetimes, which would smooth peaks and dips, are left out.", "A reflectance is a flat surface's at normal incidence, and the colour is that of its mirror reflection in daylight. They and ε are means over polarisations. The film is free-standing and has that mean ε, and the sunlight is AM1.5G. The sphere is far smaller than the wavelength, and a value for a range is a mean over photon energy. The dip is the lowest clear local minimum from 390 to 750 nm, and its place is only rough.", "r²SCAN misplaces the f levels of La, so the transitions from or to them are unreliable.", "The lowest plasmon is taken as the first energy at which ε₁ rises through zero with an ε₂ under 2, or under 5 if that zero is sharp. The strongest peak of energy loss can lie far higher. Over 8 eV ε₁ often grazes zero, so the plasmon can be many eV wide, and another zero could have counted. Its energy hasn't been tested against measurement."], "values": {"unscreened_plasma_energy_of_free_electrons_eV": 3.91, "least_unscreened_plasma_energy_over_polarisations_eV": 3.58, "polarisation_of_plasmon_and_onset": "along c", "lowest_plasmon_eV": 13.28, "interband_onset_eV": null, "reflectance_percent": {"450 nm": 59, "550 nm": 56, "633 nm": 57, "650 nm": 58}, "permittivity_at_633_nm": {"ε1": -0.82, "ε2": 23}, "dip_in_reflectance": {"wavelength_nm": 600, "reflectance_percent": 56}, "interband_ε2": {"0.5 eV": 75, "0.75 eV": 49, "1 eV": 35, "1.25 eV": 31, "1.5 eV": 29, "2 eV": 23, "3 eV": 21, "5 eV": 6.7}, "plasmonic_quality_−ε1/ε2_at_633_nm": 0.04, "colour_CIELAB": {"L*": 80, "a*": 0, "b*": -2, "C*": 2}, "sunlight_absorbed_by_an_opaque_piece_percent": 38, "daylight_through_a_10_nm_film_percent": 18, "width_of_hyperbolic_range_eV": 0.0, "absorption_of_a_small_sphere_in_water_um2_per_um3": {"400 to 700 nm": 11, "700 to 1350 nm": 4.7}, "mean_interband_ε2_from_800_to_2500_nm": 41}, "structure": {"cell": {"a": 4.339, "c": 11.213}, "sites": [["La", "2g", 0, 0.5, 0.2559], ["Mg", "1a", 0, 0, 0], ["Ga", "1b", 0.5, 0.5, 0], ["Ga", "2g", 0, 0.5, 0.6318], ["Al", "1c", 0.5, 0.5, 0.5], ["Al", "1d", 0, 0, 0.5], ["Al", "2g", 0, 0.5, 0.8567]], "relaxed_in": "r²SCAN", "starting_structure": "a calculated one from the Alexandria database"}, "ground_state": {"method": "r²SCAN", "program": "dft", "energy_above_hull_meV_per_atom": 47, "magnetic_order": "none"}, "notes_on_the_results": {"notes": ["The free electrons' plasma energy is 3.91 eV (3.6 across c and 4.5 along c). The plasmon is given for light polarised along c, where the crystal conducts best. With the transitions between bands, the lowest plasmon lies at 13.28 eV, where that polarisation's ε₁ rises through zero and ε₂, with the free electrons' part, is 0.13.", "For light polarised along c, the ε₂ of the transitions between bands is already over 1 at 0.3 eV, the lowest energy that is looked at, so no onset is given. A clear window, in which it stays under 1 just above the plasmon, is looked for only where the plasmon lies under 5 eV.", "At 633 nm, by axis, ε is 0.20 + 23i across c and −2.9 + 22i along c.", "The absorption of a small sphere of it in water has no strong, clear peak between 0.5 and 5 eV, but rises to 70 μm² per μm³ by 5 eV. The sphere's plasmon needs ε₁ near −3.5 and a small ε₂.", "From 1.95 eV to 2.33 eV, ε₁ is negative for one polarisation and positive for another. But to count as hyperbolic it has to be larger in size than ε₂ in both, and no such range is 0.05 eV wide. Within that stretch it comes nearest at 2.08 eV, where ε is 1.4 + 24i across c and −1.8 + 21i along c."]}, "run_times": {"this_property": ["r²SCAN single point with independent-particle optics (10 atoms, 294 k-points, 147-point k-mesh for the optics, 128 bands, k·p interpolation between the k-points): 76 s on 4 vCPUs (AMD EPYC)."]}}